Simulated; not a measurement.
{"material": "amorphous SiO₂/largely crystalline HfO₂ with an oxide layer of 50% Li and 50% Sc", "family": "dipole layers between amorphous silica and largely crystalline hafnia", "design": {"dopant": "Sc", "codopant": "Li", "share": 50}, "added_cations_1e14_per_cm2": {"Li": 3.63, "Sc": 3.63}, "method": "Learned potentials made this structure. NEP89 quenched the two films, and PET-MAD relaxed them, and then, with every mass set to 25 u, melted the middle of the stack at 5000 K, held it at 3200 K for 4.5 ps, cooled it to 1400 K in 9 ps and then to 100 K, and relaxed it. r²SCAN at 500 eV (PAW, Γ point, dipole correction) then relaxed it for up to 12 steps, towards 0.12 eV/Å. Atoms tagged 0 stayed where the potentials put them, and those tagged 2 moved as one body. The undoped stacks' and crystalline oxides' values were calculated beforehand in the DFT code, with the same PAW files. A threshold shift is the vacuum step of a blank, which is the same stack with a layer of HfO₂, less this stack's.", "check_against_measurements": "This method missed its check: for six elements, differences between mean shifts were 0.32 V off, where 0.25 was allowed and predicting no change gives 0.44. That supports a large change's direction, and not its size. The other quantities are unchecked. No measured shift was compared for Li. Measured with Sc alone, in other stacks: −0.05 V for a whole film of its oxide, with fixed charge taken out (Adachi et al., ECS Transactions 11(4), 157, 2007).", "limits": "There is no silicon channel, gate metal or fixed charge, and the layer was put at the interface by hand. The potentials have no explicit long-range electrostatics. PET-MAD's energies favour large dipoles more than r²SCAN's do, so it probably exaggerates differences between layers. The slab's free faces can set its gap. The melt's height is fixed by an assumed volume for each oxide, which the added thickness mostly repeats.", "note": "This is one small glass. Its step scatters from glass to glass by 0.6 to 1.2 V, depending on the layer, so only the mean of many is a prediction. A state's shares are as the DFT code divides it among the atoms, and another division would give other shares.", "zero_of_the_shifts": "The blank only adds HfO₂ to HfO₂, which should shift nothing, yet its vacuum step lies 0.26 ± 0.05 V from that of the stack with no layer, for an unknown cause. So the zero of these shifts is unsure by about that much, and those from the blank were mostly more negative than the measured ones.", "threshold_shift_of_all_cells_V": {"mean": -0.654, "standard_error": 0.082, "cells": 128, "mean_from_the_stack_with_no_layer": -0.389}, "r2SCAN": {"vacuum_step_hafnia_less_silica_eV": -0.486, "slab_gap_eV": 4.418, "highest_filled_state_shares": {"Si": 0.0, "O": 0.95, "Hf": 0.05, "Sc": 0.0, "Li": 0.0}, "lowest_empty_state_shares": {"Si": 0.1, "O": 0.4, "Hf": 0.01, "Sc": 0.48, "Li": 0.01}, "threshold_shift_V": -1.446, "largest_force_left_eV_per_angstrom": 0.329, "dopants": {"Li": {"effective_coordination_number": 3.52, "oxygen_bond_angstrom": 1.938, "share_of_its_oxygens_on_Si": 0.6, "share_of_its_oxygens_on_Hf": 0.53}, "Sc": {"effective_coordination_number": 4.66, "oxygen_bond_angstrom": 2.053, "share_of_its_oxygens_on_Si": 0.67, "share_of_its_oxygens_on_Hf": 0.5}}, "Si_O_Si_bridges": 41, "oxygens_on_one_Si": 14, "O_O_bonds": 0}, "structure_from_the_learned_potentials": {"cell_angstrom": [10.5, 10.5, 28.0], "elements": "Si O O O O Si Si O O O Si O Si O O Si Si O Si Si O O O O O O O Si O O Si O O O O O O O Si O Si Si O O Si O Si O O O O Si O O O O Si O O O Si O O Si O O Si O O Si Si Si O Hf Hf O O O O O O O O Hf O Hf O O O O O Hf O Hf O Hf O O O O O Hf Hf O O Hf Hf O O O O O Hf Hf O O O O Hf Hf O O O O Hf Hf O O O O Hf Hf O O Hf Hf O Hf Hf O O O Hf O Sc Sc Sc O O Li O O Sc O O Li O O Li Li", "tags": "0000010110110111001010101011001011000011011001010110110111100001101001002212221211111122212121211221211122121112221111221221121112222221122122111111111111111111", "positions_angstrom": [[2.89, 8.423, 5.713], [7.888, 6.806, 6.061], [8.286, 2.009, 7.039], [9.665, 8.575, 5.565], [4.387, 8.602, 5.137], [10.008, 2.089, 12.556], [6.776, 9.222, 8.594], [4.078, 3.572, 9.704], [10.331, 8.56, 13.131], [8.072, 8.752, 7.73], [1.665, 8.589, 15.922], [9.727, 7.468, 10.102], [1.938, 3.24, 6.78], [7.018, 10.385, 9.681], [7.609, 0.957, 18.224], [8.934, 6.056, 9.845], [1.843, 8.073, 8.254], [3.144, 2.26, 6.3], [8.121, 0.984, 14.49], [1.388, 6.0, 6.255], [5.743, 1.923, 10.492], [4.971, 0.527, 5.548], [2.653, 8.773, 12.09], [1.742, 9.541, 5.356], [9.763, 4.928, 10.679], [8.966, 5.626, 8.249], [1.177, 7.239, 15.057], [10.496, 7.161, 13.911], [0.643, 9.047, 7.713], [0.4, 2.81, 6.476], [0.421, 1.147, 10.043], [2.182, 4.626, 6.017], [4.662, 7.182, 10.986], [0.498, 0.968, 13.103], [7.006, 9.18, 5.303], [5.868, 2.868, 5.992], [1.496, 6.551, 7.786], [10.315, 5.756, 5.957], [3.666, 8.496, 10.886], [6.418, 7.925, 9.415], [8.16, 8.385, 6.136], [5.835, 0.296, 10.789], [6.025, 0.32, 12.354], [10.125, 0.452, 6.085], [8.85, 5.644, 6.626], [1.917, 1.821, 10.24], [0.329, 9.528, 6.175], [2.364, 8.135, 9.775], [4.987, 1.571, 8.051], [9.877, 1.981, 10.946], [5.347, 8.413, 14.811], [9.874, 1.693, 7.057], [0.349, 10.073, 10.359], [4.542, 9.814, 10.416], [2.157, 7.042, 5.277], [6.917, 7.72, 12.172], [6.331, 7.13, 10.81], [1.806, 4.398, 10.947], [7.374, 5.91, 10.419], [5.635, 9.435, 7.467], [4.702, 1.822, 6.459], [6.578, 3.609, 8.353], [3.113, 8.473, 7.33], [0.426, 4.762, 11.775], [0.049, 3.608, 12.85], [1.97, 3.516, 8.365], [2.462, 3.336, 9.884], [10.328, 1.296, 8.542], [8.047, 4.34, 6.162], [5.376, 2.744, 9.14], [7.188, 3.207, 6.884], [5.518, 9.542, 5.854], [3.557, 2.113, 21.035], [0.057, 0.642, 22.428], [8.267, 6.953, 16.772], [7.053, 2.112, 21.039], [5.302, 4.6, 22.805], [5.308, 7.041, 22.856], [6.686, 1.571, 14.97], [5.309, 9.849, 22.801], [4.305, 0.636, 14.561], [7.419, 6.359, 18.408], [10.476, 1.081, 18.144], [3.574, 9.396, 18.534], [9.223, 1.254, 15.623], [0.181, 4.766, 18.7], [0.054, 4.64, 20.848], [0.051, 7.364, 21.042], [0.062, 9.891, 20.844], [0.111, 3.459, 17.171], [1.81, 9.846, 22.799], [3.536, 4.619, 18.659], [3.554, 4.641, 20.849], [4.713, 6.797, 15.995], [0.055, 2.115, 21.042], [6.953, 4.509, 18.688], [1.814, 8.64, 19.252], [3.555, 7.361, 21.045], [8.803, 4.6, 22.803], [2.508, 0.45, 18.058], [7.059, 7.36, 21.036], [1.714, 2.145, 17.396], [7.007, 9.652, 18.594], [8.518, 1.833, 13.16], [1.809, 1.788, 22.851], [3.558, 0.642, 22.426], [5.746, 10.233, 15.511], [8.801, 7.044, 22.863], [7.442, 8.793, 16.813], [1.815, 3.305, 19.185], [8.806, 3.593, 19.186], [3.561, 9.886, 20.844], [7.055, 5.894, 22.432], [8.803, 3.23, 21.33], [7.528, 3.687, 16.971], [3.1, 8.233, 16.72], [6.686, 6.38, 15.554], [9.942, 6.082, 17.42], [7.054, 0.644, 22.43], [8.805, 8.48, 21.327], [5.184, 10.243, 17.384], [1.803, 4.596, 22.804], [8.809, 9.853, 22.795], [5.319, 8.628, 19.26], [8.876, 2.215, 17.394], [1.804, 8.477, 21.327], [1.925, 2.206, 15.387], [1.904, 5.741, 18.338], [1.735, 9.826, 14.953], [5.303, 1.793, 22.858], [5.304, 3.232, 21.33], [5.308, 8.478, 21.329], [1.799, 7.039, 22.857], [7.056, 9.89, 20.847], [0.05, 5.892, 22.433], [0.162, 9.695, 18.693], [9.074, 6.905, 14.659], [1.806, 3.23, 21.328], [3.552, 5.892, 22.435], [7.76, 9.892, 14.375], [8.803, 1.793, 22.857], [7.056, 4.638, 20.848], [3.381, 3.702, 14.932], [8.873, 8.869, 19.145], [5.234, 1.964, 13.309], [2.347, 0.92, 13.926], [7.234, 7.918, 14.034], [0.41, 8.8, 16.928], [5.267, 3.557, 19.233], [1.196, 6.139, 16.622], [4.836, 5.831, 17.732], [3.353, 3.44, 17.02], [0.741, 8.438, 11.376], [3.39, 5.677, 15.123], [0.542, 6.152, 12.679], [9.634, 9.096, 9.114], [5.238, 3.637, 14.472], [3.31, 2.586, 13.152], [6.744, 3.65, 15.378], [10.452, 10.082, 14.274]]}, "structure_after_r2SCAN": {"cell_angstrom": [10.5, 10.5, 28.0], "elements": "Si O O O O Si Si O O O Si O Si O O Si Si O Si Si O O O O O O O Si O O Si O O O O O O O Si O Si Si O O Si O Si O O O O Si O O O O Si O O O Si O O Si O O Si O O Si Si Si O Hf Hf O O O O O O O O Hf O Hf O O O O O Hf O Hf O Hf O O O O O Hf Hf O O Hf Hf O O O O O Hf Hf O O O O Hf Hf O O O O Hf Hf O O O O Hf Hf O O Hf Hf O Hf Hf O O O Hf O Sc Sc Sc O O Li O O Sc O O Li O O Li Li", "tags": "0000010110110111001010101011001011000011011001010110110111100001101001002212221211111122212121211221211122121112221111221221121112222221122122111111111111111111", "positions_angstrom": [[2.89, 8.423, 5.713], [7.888, 6.806, 6.061], [8.286, 2.009, 7.039], [9.665, 8.575, 5.565], [4.387, 8.602, 5.137], [10.17, 1.892, 12.591], [6.776, 9.222, 8.594], [4.089, 3.525, 9.695], [10.481, 8.353, 13.235], [8.072, 8.752, 7.73], [1.973, 8.247, 15.838], [9.765, 7.387, 10.142], [1.938, 3.24, 6.78], [7.072, 10.437, 9.587], [8.088, 0.417, 18.194], [8.955, 5.988, 9.861], [1.843, 8.073, 8.254], [3.144, 2.26, 6.3], [8.34, 0.569, 14.478], [1.388, 6.0, 6.255], [5.808, 1.915, 10.477], [4.971, 0.527, 5.548], [2.715, 8.874, 12.076], [1.742, 9.541, 5.356], [9.763, 4.825, 10.682], [8.966, 5.626, 8.249], [1.478, 6.954, 14.962], [10.726, 6.909, 13.934], [0.643, 9.047, 7.713], [0.4, 2.81, 6.476], [0.471, 1.051, 10.005], [2.182, 4.626, 6.017], [4.702, 7.22, 11.002], [0.74, 0.807, 13.067], [7.006, 9.18, 5.303], [5.868, 2.868, 5.992], [1.496, 6.551, 7.786], [10.315, 5.756, 5.957], [3.717, 8.537, 10.87], [6.492, 7.966, 9.495], [8.16, 8.385, 6.136], [5.932, 0.296, 10.738], [6.291, 0.197, 12.257], [10.125, 0.452, 6.085], [8.85, 5.644, 6.626], [1.993, 1.68, 10.126], [0.329, 9.528, 6.175], [2.406, 8.129, 9.773], [4.987, 1.571, 8.051], [9.996, 1.87, 10.981], [5.659, 8.0, 14.814], [9.874, 1.693, 7.057], [0.36, 9.978, 10.312], [4.602, 9.846, 10.386], [2.157, 7.042, 5.277], [7.022, 7.514, 12.237], [6.378, 7.09, 10.846], [1.81, 4.212, 10.954], [7.376, 5.857, 10.368], [5.635, 9.435, 7.467], [4.702, 1.822, 6.459], [6.578, 3.609, 8.353], [3.113, 8.473, 7.33], [0.44, 4.599, 11.764], [0.064, 3.463, 12.872], [1.97, 3.516, 8.365], [2.489, 3.227, 9.853], [10.328, 1.296, 8.542], [8.047, 4.34, 6.162], [5.401, 2.73, 9.143], [7.188, 3.207, 6.884], [5.518, 9.542, 5.854], [3.941, 1.586, 21.031], [0.44, 0.115, 22.424], [8.547, 6.36, 16.793], [7.436, 1.585, 21.035], [5.686, 4.072, 22.801], [5.691, 6.514, 22.852], [6.947, 1.122, 15.06], [5.692, 9.322, 22.797], [4.563, 0.214, 14.471], [7.529, 5.751, 18.333], [10.917, 0.595, 18.047], [3.957, 8.957, 18.531], [9.546, 0.704, 15.535], [0.543, 4.217, 18.722], [0.437, 4.113, 20.844], [0.435, 6.836, 21.038], [0.446, 9.364, 20.84], [0.467, 2.976, 17.14], [2.193, 9.319, 22.795], [3.861, 4.238, 18.68], [3.938, 4.114, 20.845], [4.932, 6.403, 15.899], [0.438, 1.588, 21.038], [7.38, 3.891, 18.708], [2.149, 8.202, 19.201], [3.939, 6.834, 21.041], [9.186, 4.073, 22.799], [3.101, 0.118, 18.072], [7.443, 6.832, 21.032], [2.13, 1.692, 17.346], [7.38, 9.133, 18.558], [8.709, 1.499, 13.201], [2.193, 1.261, 22.847], [3.941, 0.115, 22.422], [5.97, 9.847, 15.463], [9.185, 6.517, 22.859], [7.872, 8.203, 16.815], [2.193, 2.796, 19.167], [9.209, 2.995, 19.183], [3.945, 9.359, 20.84], [7.439, 5.366, 22.428], [9.187, 2.703, 21.326], [7.96, 3.242, 16.904], [3.392, 7.88, 16.635], [6.927, 5.862, 15.513], [10.229, 5.703, 17.67], [7.438, 0.117, 22.426], [9.188, 7.952, 21.323], [5.607, 9.718, 17.37], [2.186, 4.069, 22.8], [9.193, 9.326, 22.792], [5.69, 8.164, 19.265], [9.284, 1.721, 17.298], [2.188, 7.95, 21.323], [2.277, 1.799, 15.341], [2.187, 5.343, 18.739], [1.99, 9.571, 14.983], [5.686, 1.266, 22.854], [5.688, 2.705, 21.326], [5.692, 7.951, 21.325], [2.182, 6.511, 22.853], [7.439, 9.362, 20.843], [0.434, 5.365, 22.429], [0.455, 9.258, 18.725], [9.35, 6.505, 14.69], [2.189, 2.703, 21.324], [3.936, 5.364, 22.431], [7.922, 9.499, 14.336], [9.187, 1.265, 22.853], [7.44, 4.11, 20.844], [3.612, 3.391, 14.912], [9.234, 8.33, 19.154], [5.557, 1.682, 13.432], [2.645, 0.562, 13.789], [7.517, 7.516, 14.086], [0.79, 8.357, 16.961], [5.613, 3.119, 19.177], [1.386, 6.699, 17.802], [4.856, 5.614, 17.686], [3.589, 3.17, 16.986], [0.773, 8.392, 11.422], [3.711, 5.365, 14.859], [0.661, 5.989, 12.614], [9.619, 9.005, 9.136], [5.51, 3.241, 14.708], [3.647, 2.273, 13.143], [7.002, 3.929, 15.452], [10.729, 9.963, 14.414]]}, "run_times": ["melt and quench of 2 cells with the learned potential PET-MAD, 64 runs (160 atoms): 2,253 to 5,041 s each on 4 vCPUs (AMD EPYC, Intel Xeon).", "r²SCAN relaxation, 128 runs (160 atoms): 98 to 742 s each on 16 vCPUs (AMD EPYC, Intel Xeon).", "HSE06 single point, 4 runs (160 atoms): 437 to 565 s each on 16 vCPUs (AMD EPYC)."]}